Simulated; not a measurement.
{"property": "migration barrier, by several methods", "host": "ZnS", "host_structure": "zinc-blende", "defect": "interstitial Ti", "charge": 2, "unpaired_electrons": 2, "definition": "The highest point of the lowest path that was found on which the guest can travel without end in at least one direction, counted from the defect's lowest form (a form is a relaxed local minimum), at a fixed charge and spin. As for diffusion in equilibrium, the path needn't pass through that form, though a guest that starts there has to get out of it first. The guest may take a host atom's site while that atom stays beside it (within 3.3 Å for the lowest form, unless the path has a lower one, and about 4.7 Å on the way, or 0.3 Å more in the larger cell). It leaves out the energy to form the defect, and any trapping at others. That path is r²SCAN's, for travel in all three dimensions. A rough first look in r²SCAN tried the charges +4, +3, +2, +1 and 0. This one was taken as the lowest of those over part of the gap. It needn't be the stable one at a given Fermi level.", "in_every_method": "The structures are r²SCAN's, in fixed supercells on the host's r²SCAN lattice, and the other methods' values are at those. A method shares the doubts of those that it builds on. There is no zero-point, thermal or spin–orbit term, and the two functionals have no added dispersion term. The number of unpaired electrons is held. A charged cell has a uniform background, and no correction, which would nearly cancel in a barrier.", "check_against_measurements": "Only the two functionals were set against measurements of anything like this defect. The search can miss a lower form or path, which no later method would mend, and a measured barrier can include trapping or be along a harder direction.", "methods": [{"method": "r²SCAN", "program": "dft", "how": "Plane-wave PAW DFT, on the host's r²SCAN lattice, with the supercell fixed and all atoms free. Forms were relaxed from many starts and joined by climbing-image elastic bands, in r²SCAN at 420 eV, in 64 sites with 2×2×2 k-points. The search then went on from its low forms and hops in 216 sites with one mean-value k-point. In all it took 96 relaxations and 53 bands in r²SCAN. r²SCAN's barrier is from single points on the deciding structures, at 520 eV with 2×2×2 k-points. Those runs were made earlier, and aren't among the times below.", "known_error": "It missed 10 loosely measured barriers of interstitials, most in nitrides, by 0.43 eV on average (at worst 1.15 too low).", "barrier_eV": 1.21}, {"method": "HSE06", "program": "dft", "how": "r²SCAN's value, plus the change from r²SCAN to HSE06 in self-consistent single points, in 64 sites at 520 eV with 2×2×2 k-points.", "known_error": "With its own structures it did about as well as r²SCAN on those.", "barrier_eV": 1.22}, {"method": "RPA+ on r²SCAN's orbitals", "program": "dft", "how": "r²SCAN's value, plus the change from r²SCAN to exact exchange with random-phase correlation and a local short-range correction, evaluated once on r²SCAN's orbitals. That is for the whole cell of 64 sites at 500 eV, without the cores' correlation, at the one k-point (½, ½, 0).", "known_error": "It wasn't checked on this sort of defect, and was no nearer than r²SCAN to other guests' measured barriers. Another k-point moved its change by up to 0.24 eV in a test with a small gap, and by 0.03 or less in four others.", "barrier_eV": 1.26, "each_run_with_its_scf": ["24.1 minutes on 32 vCPUs, with 23 GiB", "23.6 minutes on 32 vCPUs, with 23 GiB"]}, {"method": "RPA+ on HSE06's orbitals", "program": "dft", "how": "HSE06's value, plus the change from HSE06 to exact exchange with random-phase correlation and a local short-range correction, evaluated once on HSE06's orbitals. That is for the whole cell of 64 sites at 500 eV, without the cores' correlation, at the one k-point (½, ½, 0).", "known_error": "It wasn't checked on this sort of defect, and was no nearer than r²SCAN to other guests' measured barriers. Other k-points moved its change by up to 0.05 eV in five hops in Si and Ge.", "barrier_eV": 1.24, "each_run_with_its_scf": ["37.8 minutes on 32 vCPUs, with 33 GiB", "30.3 minutes on 32 vCPUs, with 32 GiB"]}, {"method": "CCSD(T) embedded in RPA+", "program": "dft", "how": "The value in RPA+ on HSE06's orbitals, plus the change when coupled cluster with singles, doubles and perturbative triples replaces it for a region around the defect, in the same cell and at the same k-point. It keeps about 8 to 11 virtual natural orbitals for each occupied one, with an MP2 correction for more. The rest of the crystal stays in RPA+.", "known_error": "It wasn't checked on this sort of defect, and was no nearer than r²SCAN to other guests' measured barriers. A larger region or more virtual orbitals moved it by up to 0.03 eV in five simple closed-shell hops.", "why_null": "It wasn't run, since a region of whole shells, with all the nearest neighbours of the atoms that change, would have over about 33 occupied orbitals, the limit that was set for these machines' memory.", "barrier_eV": null}], "structures": {"about": "r²SCAN's places in the smaller cell, in Å, of the atoms near the change, at the minimum and then at the saddle, where like atoms are paired by nearness. The saddle needn't lie beside the minimum, so the arrows needn't show a single hop, and an atom's periodic image may be nearer to the guest than the place that is shown.", "unit_cell_ang": [[5.389, 0.0, 0.0], [0.0, 5.389, 0.0], [0.0, 0.0, 5.389]], "supercell_ang": [[0.0, -10.778, 0.0], [-10.778, 0.0, 0.0], [0.0, 0.0, -10.778]], "atoms": ["Ti 0.00 0.00 0.00 → 0.63 -0.75 -0.64", "Zn 1.49 -1.54 -1.54 → 1.28 -3.83 -1.30", "S 2.79 -2.79 -2.79 → 2.62 -2.61 -2.63", "S 0.00 -2.66 0.00 → -0.20 -2.94 0.19", "S 0.00 0.00 -2.66 → -0.10 0.07 -2.80", "S 0.00 -5.40 -2.68 → 0.02 -5.37 -2.68", "S 2.61 0.01 0.01 → 2.80 0.07 0.09", "S 2.68 -5.40 -0.01 → 2.67 -5.37 -0.03", "S 0.01 2.61 0.01 → 0.00 2.63 -0.01", "S 0.01 0.01 2.61 → 0.03 -0.01 2.64", "Zn -1.54 -1.53 1.49 → -1.54 -1.29 1.53", "Zn -1.54 1.49 -1.54 → -1.42 1.42 -1.46", "S -2.66 0.00 0.00 → -2.65 -0.01 -0.04", "Zn 1.55 1.54 1.55 → 1.45 1.42 1.41", "Zn 1.32 -4.08 -4.08 → 1.41 -3.98 -4.16", "Zn 4.07 -4.08 -1.33 → 4.15 -3.97 -1.41", "Zn -1.38 -4.06 -1.37 → -1.59 -4.16 -1.39", "Zn 1.37 -4.06 1.37 → 1.38 -4.16 1.58", "Zn 1.36 -6.75 -1.37 → 1.35 -6.86 -1.36"]}, "run_times": ["r²SCAN single point, in the DFT code, 2 runs (65 atoms): 78 to 83 s each on 16 vCPUs (AMD EPYC).", "HSE06 single point, in the DFT code, 2 runs (65 atoms): 465 to 924 s each on 16 vCPUs (AMD EPYC, Intel Xeon).", "RPA+ single point on r²SCAN's orbitals, in the DFT code, 2 runs (65 atoms): 1,418 to 1,450 s each on 32 vCPUs (AMD EPYC).", "RPA+ single point on HSE06's orbitals, in the DFT code, 2 runs (65 atoms): 1,821 to 2,266 s each on 32 vCPUs (AMD EPYC)."]}